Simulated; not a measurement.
{"property": "energy of a planar fault", "host": "TiAl", "host_structure": "L1₀", "fault": "antiphase boundary on (1 0 0), with a shift of 1/2[0 1 1]", "series": ["The antiphase boundary on (1 0 0), with a shift of 1/2[0 1 1] in L1₀ crystals", "Planar faults in L1₀ TiAl"], "definition": "The energy is the excess over the perfect crystal, for each unit of the fault's area.", "method": "r²SCAN, with plane waves and PAW, in a periodic cell of 24 atoms with no vacuum, and one fault in its 24 Å. The learned potential PET-MAD relaxed 4 shaken starts, and 4 in cells doubled in the plane. r²SCAN relaxed the ideal structure, the potential's lowest and a shake of the best, with the atoms and the cell's third vector free. No atom was added or removed. The plane waves faded out smoothly about a cutoff of 360 eV, with Gaussian smearing of 0.2 eV, and energies are taken to zero width. It was relaxed on 10×10×2 (generalised) k-points, and its energy is on 20×20×4 (generalised). The DFT code's search for lower electronic states ran on each final structure, and included magnetic ones. PBEsol, RPBE and LDA repeated it as single points on r²SCAN's structures, at 330, 330 and 330 eV. The structures were scaled by 0.994 for PBEsol, 1.012 for RPBE and 0.984 for LDA, which brings the pure host to that functional's own volume. There is no spin–orbit coupling, and no vibration or temperature. Neighbours are listed out to 3.43 Å, or to 1.22 times the nearest one's distance if that is more.", "known_errors": "This method missed its check against measurements. On 15 faults in eight ordered metals the median error was 41% (57 mJ/m²), 13 were too high, seven of them twofold or more, and only 52 of 75 pairs were in the right order. Cells half as long again moved 14 faults' energies by 1.2 mJ/m² (0.5%) on average, and at most by 9 (2.5%). A search with about three times the starts changed none of 19 boundaries drawn at random. A metal's expansion is an estimate, corrected by the finer mesh's stress and a guessed stiffness, and can differ by 0.05 Å from its relaxed structure's.", "fault_energy_mJ_per_m2": {"r2SCAN": 376, "PBEsol": 314, "RPBE": 304, "LDA": 325}, "agreement": "The methods agree on the sign. They span 72, or 22% of their mean size.", "at_the_fault_r2SCAN": {"energy_for_each_cell_of_the_plane_meV": 379.5, "area_of_that_cell_ang2": 16.16, "on_the_coarser_mesh_mJ_per_m2": 382, "expansion_along_the_normal_ang": 0.24, "nearest_inequivalent_atoms": [{"element": "Al", "height_ang": -5.12, "neighbours_ang": "2 Al at 2.816, 2 Ti at 2.820, 2 Al at 2.836, 6 Ti at 2.842", "bader_charge_e": -0.79}, {"element": "Ti", "height_ang": -3.17, "neighbours_ang": "2 Ti at 2.796, 2 Al at 2.820, 4 Al at 2.843, 2 Ti at 2.853, 2 Al at 2.934", "bader_charge_e": 0.7}, {"element": "Al", "height_ang": -3.1, "neighbours_ang": "2 Al at 2.836, 2 Ti at 2.837, 4 Ti at 2.843, 2 Al at 2.857, 2 Ti at 2.872", "bader_charge_e": -0.69}, {"element": "Ti", "height_ang": -1.12, "neighbours_ang": "2 Al at 2.837, 4 Al at 2.843, 2 Ti at 2.853, 2 Al at 2.894, 2 Ti at 2.976", "bader_charge_e": 0.76}, {"element": "Al", "height_ang": 0.98, "neighbours_ang": "4 Ti at 2.843, 2 Al at 2.857, 2 Al at 2.873, 2 Ti at 2.894, 2 Ti at 2.934", "bader_charge_e": -0.73}, {"element": "Ti", "height_ang": 1.05, "neighbours_ang": "2 Al at 2.837, 4 Al at 2.843, 2 Ti at 2.853, 2 Al at 2.894, 2 Ti at 2.976", "bader_charge_e": 0.76}, {"element": "Al", "height_ang": 3.03, "neighbours_ang": "2 Al at 2.836, 2 Ti at 2.837, 4 Ti at 2.843, 2 Al at 2.857, 2 Ti at 2.872", "bader_charge_e": -0.69}, {"element": "Ti", "height_ang": 3.1, "neighbours_ang": "2 Ti at 2.796, 2 Al at 2.820, 4 Al at 2.843, 2 Ti at 2.853, 2 Al at 2.934", "bader_charge_e": 0.7}, {"element": "Al", "height_ang": 5.05, "neighbours_ang": "2 Al at 2.816, 2 Ti at 2.820, 2 Al at 2.836, 6 Ti at 2.842", "bader_charge_e": -0.79}, {"element": "Ti", "height_ang": 5.06, "neighbours_ang": "2 Ti at 2.796, 2 Ti at 2.804, 6 Al at 2.842, 2 Al at 2.872", "bader_charge_e": 0.75}]}, "starts_on_the_coarser_mesh_r2SCAN": [{"start": "the ideal structure", "atoms": 24, "energy_mJ_per_m2": 382, "sideways_move_from_the_ideal_ang": 0.0, "ended": "as the one given"}, {"start": "the potential's lowest", "atoms": 24, "energy_mJ_per_m2": 382, "sideways_move_from_the_ideal_ang": 0.0}, {"start": "a shake of the best", "atoms": 24, "energy_mJ_per_m2": 382, "sideways_move_from_the_ideal_ang": 0.0}], "perfect_crystal_r2SCAN": {"space_group": "P4/mmm (123)", "unstrained_cell_to_which_the_indices_refer": {"a_ang": 3.977, "b_ang": 3.977, "c_ang": 4.062, "alpha": 90.0, "beta": 90.0, "gamma": 90.0}, "bulk_modulus_at_fixed_shape_and_sites_GPa": 121, "atoms": [{"element": "Ti", "neighbours_ang": "4 Ti at 2.812, 8 Al at 2.843", "bader_charge_e": 0.76}, {"element": "Al", "neighbours_ang": "4 Al at 2.812, 8 Ti at 2.843", "bader_charge_e": -0.76}]}, "structure_r2SCAN": {"space_group": "Imma (74)", "cell_ang": [[3.977, 0.0, 0.0], [0.0, 4.062, 0.0], [-1.989, -2.031, 24.102]], "atoms_ang": ["Ti 1.989 0.000 0.875", "Al 0.000 2.031 0.876", "Ti 0.000 0.000 2.865", "Al 1.989 2.031 2.864", "Ti 1.989 0.000 4.856", "Al 0.000 2.031 4.849", "Ti 0.000 0.000 6.833", "Al 1.989 2.031 6.843", "Ti 1.989 0.000 8.799", "Al 0.000 2.031 8.864", "Ti 0.000 0.000 10.844", "Al 1.989 2.031 10.916", "Ti 0.000 2.031 13.019", "Al 1.989 0.000 12.947", "Ti 1.989 2.031 15.064", "Al 0.000 0.000 14.999", "Ti 0.000 2.031 17.030", "Al 1.989 0.000 17.020", "Ti 1.989 2.031 19.007", "Al 0.000 0.000 19.014", "Ti 0.000 2.031 20.998", "Al 1.989 0.000 20.999", "Ti 1.989 2.031 22.988", "Al 0.000 0.000 22.987"]}, "notes_on_the_results": {"doubts": ["For 2 of the structures r²SCAN's search found a state with moments on most atoms of an element, of up to 0.7 μB, and up to 2.4 meV an atom lower. The host isn't a magnet, so that was taken as the functional's error, and the state without spin is given."]}, "run_times": ["r²SCAN relaxation of the perfect crystal, in the DFT code (2 atoms): 26 s on 8 vCPUs (AMD EPYC).", "a search of a boundary's structures on the learned potential PET-MAD (24 atoms): 47 s on 16 vCPUs (AMD EPYC).", "r²SCAN relaxation of a fault, with single points of it and of the perfect crystal, in the DFT code (24 atoms): 2,479 s on 16 vCPUs (AMD EPYC).", "PBEsol search for the perfect crystal's volume, in the DFT code (2 atoms): 9 s on 8 vCPUs (AMD EPYC).", "PBEsol single points on r²SCAN's structures, in the DFT code (24 atoms): 92 s on 16 vCPUs (AMD EPYC).", "RPBE search for the perfect crystal's volume, in the DFT code (2 atoms): 12 s on 8 vCPUs (AMD EPYC).", "RPBE single points on r²SCAN's structures, in the DFT code (24 atoms): 111 s on 16 vCPUs (AMD EPYC).", "LDA search for the perfect crystal's volume, in the DFT code (2 atoms): 6 s on 8 vCPUs (AMD EPYC).", "LDA single points on r²SCAN's structures, in the DFT code (24 atoms): 79 s on 16 vCPUs (AMD EPYC)."]}